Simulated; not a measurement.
{"series": "Quadrupole couplings: oxygen vacancies in amorphous Ga–Zn oxide (Ga:Zn = 1:2)", "what_changes": "the site", "about": "These values are gathered from the members' own records, and the series may have further members that aren't given here. A pair of members is compared in the methods that have both. The methods disagree on it if two put it in opposite orders, each by more than any stated margin, and it's otherwise too close to tell if one is within that margin. Signs are counted likewise. A percentage is null where the mean size is within the margin. Agreement between methods doesn't show that they're right.", "quantities": [{"quantity": "the size of ⁷¹Ga's C_Q at a metal with a share of the trapped electrons at charge 0, in MHz", "methods_and_checks": ["Plane-wave PAW DFT in VASP 6.6.1, with the potentials In_d, Ga_d_GW, Zn, O and H, at 450 eV, in a periodic amorphous cell of about 72 metal atoms, made self-consistent at the one k-point (¼, ¼, ¼). Each run begins with a rough one in PBEsol, which in a charged cell gives a BRMIX warning, as it starts from neutral atoms. Every run is a single point at a structure that r²SCAN relaxed in our DFT code, in a cell that a learned potential had quenched. A defect's structure is a minimum from a search about one site. It needn't be the lowest there, nor its charge the stable one. The cell has one defect for about 100 O, and a uniform background cancels any charge. Its O are matched to the perfect film's by the least movement, which also names any vacant site, and a distance from the defect is from the nearest of that site and its H. r²SCAN and LAK are meta-GGAs, and HSE06 is a screened hybrid. A quadrupole coupling, as NMR sees it, is C_Q = eQV_zz/h, where V_zz is the largest principal value in size of the electric field gradient at the nucleus, with the atoms at rest and no spin. η is that tensor's asymmetry, from 0 to 1, and near 1 the sign of C_Q means little. Q is 2.85783 for ²H, −25.58 for ¹⁷O, 772 for ¹¹⁵In, 107 for ⁷¹Ga and 122 for ⁶⁷Zn, in mb (Pyykkö, Mol. The cores are frozen, so their polarisation is left out. The atoms described are any H, any hydroxyl's O, the nearest metal to any H on metal and, where electrons are trapped, the nearby metal or pair of metals whose spheres gain most s electrons in r²SCAN. Beside an H, those must also match the metals that hold the electrons in our DFT code. If that leaves no O or no metal, the most changed one is added, which is that within 4 Å whose 1s level the defect moves most, up or down. In, Ga and Zn count as bonded to O within 2.65, 2.35 and 2.5 Å, and to H within 2.45, 2.2 and 2.25, and H to O within 1.3. Against PySCF's r²SCAN with all electrons in 11 small molecules, the gradients at In, Ga and Zn were on average 10 to 12% too small with the usual potentials, and 2 to 4% with semicore ones, which free the next s and p shells. With either they were about 4% too small at O, and 3% too large at H. In four cells of amorphous InGaZnO₄, semicore potentials raised In's by 10%, Ga's by 9% and Zn's by 4%. No value here is corrected for that. In five defects' cells with the usual potentials, a cutoff of 600 eV or four k-points moved an element's in r²SCAN by under 1% on average. No larger cell was tried, and no second code has repeated a film. Against seven measured couplings of Zn, Ga and O in crystalline oxides and hydroxides, r²SCAN's median miss was 20%, which misses our bar of 15%, LAK's 20% and HSE06's 18%. r²SCAN's were 20 to 26% too small at three Ga, 43% at the one Zn, and up to 17% too large at three O. With semicore potentials, which we tried afterwards, its median miss was 18%. We found none at In or H, or in a film."], "members": [{"member": "cell 1, site 108, Ga 6 (3 O)", "r²SCAN": 29.6, "LAK": 30.9, "HSE06": 30.8}, {"member": "cell 1, site 117, Ga 16 (3 O)", "note": "Its form leaves a lasting rearrangement of the film.", "r²SCAN": 29.1, "LAK": 30.0, "HSE06": 30.9}, {"member": "cell 1, site 123, Ga 15 (3 O)", "r²SCAN": 21.7, "LAK": 23.1, "HSE06": 23.6}, {"member": "cell 1, site 154, Ga 14 (4 O)", "note": "Its form leaves a lasting rearrangement of the film.", "r²SCAN": 21.2, "LAK": 22.7, "HSE06": 22.4}, {"member": "cell 1, site 154, Ga 20 (3 O)", "note": "Its form leaves a lasting rearrangement of the film.", "r²SCAN": 12.9, "LAK": 14.2, "HSE06": 13.9}, {"member": "cell 2, site 108, Ga 17 (3 O)", "note": "Its form leaves a lasting rearrangement of the film.", "r²SCAN": 29.1, "LAK": 30.5, "HSE06": 30.8}, {"member": "cell 2, site 108, Ga 22 (3 O)", "note": "Its form leaves a lasting rearrangement of the film.", "r²SCAN": 19.7, "LAK": 20.3, "HSE06": 21.0}, {"member": "cell 2, site 131, Ga 2 (3 O)", "r²SCAN": 23.8, "LAK": 24.7, "HSE06": 25.0}, {"member": "cell 2, site 131, Ga 23 (3 O)", "r²SCAN": 13.3, "LAK": 14.1, "HSE06": 14.0}, {"member": "cell 2, site 95, Ga 3 (3 O)", "r²SCAN": 29.8, "LAK": 30.7, "HSE06": 31.0}, {"member": "cell 3, site 124, Ga 17 (3 O)", "note": "Its form leaves a lasting rearrangement of the film.", "r²SCAN": 26.9, "LAK": 28.3, "HSE06": 28.1}, {"member": "cell 4, site 152, Ga 22 (3 O)", "r²SCAN": 22.5, "LAK": 23.3, "HSE06": 23.5}, {"member": "cell 4, site 75, Ga 3 (3 O)", "note": "Its form leaves a lasting rearrangement of the film.", "r²SCAN": 22.5, "LAK": 23.1, "HSE06": 23.2}, {"member": "cell 4, site 75, Ga 6 (3 O)", "note": "Its form leaves a lasting rearrangement of the film.", "r²SCAN": 25.1, "LAK": 26.1, "HSE06": 26.6}, {"member": "cell 5, site 113, Ga 22 (3 O)", "r²SCAN": 24.6, "LAK": 26.1, "HSE06": 26.1}, {"r²SCAN": 27.2, "LAK": 28.2, "HSE06": 28.1}, {"member": "cell 5, site 126, Ga 8 (4 O)", "r²SCAN": 22.1, "LAK": 23.1, "HSE06": 23.5}, {"member": "cell 5, site 138, Ga 2 (4 O)", "r²SCAN": 7.5, "LAK": 8.3, "HSE06": 7.8}, {"member": "cell 6, site 126, Ga 13 (3 O)", "r²SCAN": 15.1, "LAK": 16.3, "HSE06": 16.3}, {"member": "cell 6, site 147, Ga 21 (3 O)", "r²SCAN": 17.5, "LAK": 18.2, "HSE06": 18.1}, {"member": "cell 6, site 73, Ga 17 (3 O)", "r²SCAN": 5.5, "LAK": 5.5, "HSE06": 5.7}, {"member": "cell 6, site 99, Ga 14 (3 O)", "HSE06": 10.0}, {"member": "cell 6, site 99, Ga 18 (3 O)", "r²SCAN": 11.8, "LAK": 12.4, "HSE06": 12.4}, {"member": "cell 7, site 107, Ga 7 (3 O)", "r²SCAN": 18.8, "LAK": 19.7, "HSE06": 19.6}, {"member": "cell 7, site 122, Ga 18 (3 O)", "r²SCAN": 14.2, "LAK": 14.9, "HSE06": 14.9}, {"member": "cell 7, site 140, Ga 9 (3 O)", "r²SCAN": 10.6, "LAK": 11.4, "HSE06": 11.3}]}, {"quantity": "the size of ¹⁷O's C_Q at the most changed O within 4 Å at charge 0, in MHz", "methods_and_checks": ["Plane-wave PAW DFT in VASP 6.6.1, with the potentials In_d, Ga_d_GW, Zn, O and H, at 450 eV, in a periodic amorphous cell of about 72 metal atoms, made self-consistent at the one k-point (¼, ¼, ¼). Each run begins with a rough one in PBEsol, which in a charged cell gives a BRMIX warning, as it starts from neutral atoms. Every run is a single point at a structure that r²SCAN relaxed in our DFT code, in a cell that a learned potential had quenched. A defect's structure is a minimum from a search about one site. It needn't be the lowest there, nor its charge the stable one. The cell has one defect for about 100 O, and a uniform background cancels any charge. Its O are matched to the perfect film's by the least movement, which also names any vacant site, and a distance from the defect is from the nearest of that site and its H. r²SCAN and LAK are meta-GGAs, and HSE06 is a screened hybrid. A quadrupole coupling, as NMR sees it, is C_Q = eQV_zz/h, where V_zz is the largest principal value in size of the electric field gradient at the nucleus, with the atoms at rest and no spin. η is that tensor's asymmetry, from 0 to 1, and near 1 the sign of C_Q means little. Q is 2.85783 for ²H, −25.58 for ¹⁷O, 772 for ¹¹⁵In, 107 for ⁷¹Ga and 122 for ⁶⁷Zn, in mb (Pyykkö, Mol. The cores are frozen, so their polarisation is left out. The atoms described are any H, any hydroxyl's O, the nearest metal to any H on metal and, where electrons are trapped, the nearby metal or pair of metals whose spheres gain most s electrons in r²SCAN. Beside an H, those must also match the metals that hold the electrons in our DFT code. If that leaves no O or no metal, the most changed one is added, which is that within 4 Å whose 1s level the defect moves most, up or down. In, Ga and Zn count as bonded to O within 2.65, 2.35 and 2.5 Å, and to H within 2.45, 2.2 and 2.25, and H to O within 1.3. Against PySCF's r²SCAN with all electrons in 11 small molecules, the gradients at In, Ga and Zn were on average 10 to 12% too small with the usual potentials, and 2 to 4% with semicore ones, which free the next s and p shells. With either they were about 4% too small at O, and 3% too large at H. In four cells of amorphous InGaZnO₄, semicore potentials raised In's by 10%, Ga's by 9% and Zn's by 4%. No value here is corrected for that. In five defects' cells with the usual potentials, a cutoff of 600 eV or four k-points moved an element's in r²SCAN by under 1% on average. No larger cell was tried, and no second code has repeated a film. Against seven measured couplings of Zn, Ga and O in crystalline oxides and hydroxides, r²SCAN's median miss was 20%, which misses our bar of 15%, LAK's 20% and HSE06's 18%. r²SCAN's were 20 to 26% too small at three Ga, 43% at the one Zn, and up to 17% too large at three O. With semicore potentials, which we tried afterwards, its median miss was 18%. We found none at In or H, or in a film."], "members": [{"member": "cell 1, site 108, O 112 (GaZn3)", "r²SCAN": 2.69, "LAK": 2.58, "HSE06": 2.76}, {"member": "cell 1, site 117, O 74 (Ga2Zn)", "note": "Its form leaves a lasting rearrangement of the film.", "r²SCAN": 3.65, "LAK": 3.43, "HSE06": 3.73}, {"member": "cell 1, site 123, O 93 (GaZn2)", "r²SCAN": 4.15, "LAK": 4.0, "HSE06": 4.22}, {"member": "cell 1, site 154, O 126 (GaZn2)", "note": "Its form leaves a lasting rearrangement of the film.", "r²SCAN": 5.68, "LAK": 5.25, "HSE06": 5.86}, {"member": "cell 2, site 108, O 97 (Ga3Zn)", "note": "Its form leaves a lasting rearrangement of the film.", "r²SCAN": 2.65, "LAK": 2.5, "HSE06": 2.72}, {"member": "cell 2, site 131, O 130 (GaZn3)", "r²SCAN": 3.66, "LAK": 3.46, "HSE06": 3.76}, {"member": "cell 2, site 134, O 82 (GaZn2)", "r²SCAN": 4.3, "LAK": 3.96, "HSE06": 4.47}, {"member": "cell 2, site 95, O 112 (Ga2Zn)", "r²SCAN": 4.34, "LAK": 4.16, "HSE06": 4.49}, {"member": "cell 3, site 113, O 83 (Zn4)", "note": "Its form leaves a lasting rearrangement of the film.", "r²SCAN": 1.77, "LAK": 1.68, "HSE06": 1.82}, {"member": "cell 3, site 124, O 111 (Ga2Zn)", "note": "Its form leaves a lasting rearrangement of the film.", "r²SCAN": 3.11, "LAK": 2.92, "HSE06": 3.24}, {"member": "cell 3, site 96, O 78 (GaZn2)", "note": "Its form leaves a lasting rearrangement of the film.", "r²SCAN": 3.53, "LAK": 3.25, "HSE06": 3.71}, {"member": "cell 4, site 104, O 93 (Zn3)", "r²SCAN": 4.19, "LAK": 3.84, "HSE06": 4.37}, {"member": "cell 4, site 120, O 79 (Zn4)", "r²SCAN": 3.52, "LAK": 3.23, "HSE06": 3.67}, {"member": "cell 4, site 152, O 95 (GaZn3)", "r²SCAN": 3.46, "LAK": 3.23, "HSE06": 3.54}, {"member": "cell 4, site 75, O 139 (Ga2Zn)", "note": "Its form leaves a lasting rearrangement of the film.", "r²SCAN": 5.72, "LAK": 5.31, "HSE06": 5.94}, {"member": "cell 5, site 113, O 107 (Ga3Zn)", "r²SCAN": 2.49, "LAK": 2.34, "HSE06": 2.63}, {"r²SCAN": 5.54, "LAK": 5.21, "HSE06": 5.77}, {"member": "cell 5, site 126, O 79 (GaZn2)", "r²SCAN": 4.46, "LAK": 4.14, "HSE06": 4.62}, {"member": "cell 5, site 138, O 130 (Zn3)", "r²SCAN": 4.62, "LAK": 4.3, "HSE06": 4.75}, {"member": "cell 6, site 126, O 136 (Zn4)", "r²SCAN": 2.52, "LAK": 2.36, "HSE06": 2.56}, {"member": "cell 6, site 147, O 135 (GaZn3)", "r²SCAN": 3.09, "LAK": 2.94, "HSE06": 3.15}, {"member": "cell 6, site 73, O 121 (Zn4)", "r²SCAN": 1.29, "LAK": 1.23, "HSE06": 1.34}, {"member": "cell 6, site 99, O 126 (Ga2Zn)", "r²SCAN": 5.95, "LAK": 5.61, "HSE06": 6.13}, {"member": "cell 7, site 107, O 129 (Zn4)", "r²SCAN": 2.59, "LAK": 2.48, "HSE06": 2.66}, {"member": "cell 7, site 122, O 77 (GaZn3)", "r²SCAN": 3.98, "LAK": 3.78, "HSE06": 4.04}, {"member": "cell 7, site 140, O 89 (Zn4)", "r²SCAN": 3.6, "LAK": 3.44, "HSE06": 3.7}]}, {"quantity": "the size of ¹⁷O's C_Q at the most changed O within 4 Å at charge +2, in MHz", "methods_and_checks": ["Plane-wave PAW DFT in VASP 6.6.1, with the potentials In_d, Ga_d_GW, Zn, O and H, at 450 eV, in a periodic amorphous cell of about 72 metal atoms, made self-consistent at the one k-point (¼, ¼, ¼). Each run begins with a rough one in PBEsol, which in a charged cell gives a BRMIX warning, as it starts from neutral atoms. Every run is a single point at a structure that r²SCAN relaxed in our DFT code, in a cell that a learned potential had quenched. A defect's structure is a minimum from a search about one site. It needn't be the lowest there, nor its charge the stable one. The cell has one defect for about 100 O, and a uniform background cancels any charge. Its O are matched to the perfect film's by the least movement, which also names any vacant site, and a distance from the defect is from the nearest of that site and its H. r²SCAN and LAK are meta-GGAs, and HSE06 is a screened hybrid. A quadrupole coupling, as NMR sees it, is C_Q = eQV_zz/h, where V_zz is the largest principal value in size of the electric field gradient at the nucleus, with the atoms at rest and no spin. η is that tensor's asymmetry, from 0 to 1, and near 1 the sign of C_Q means little. Q is 2.85783 for ²H, −25.58 for ¹⁷O, 772 for ¹¹⁵In, 107 for ⁷¹Ga and 122 for ⁶⁷Zn, in mb (Pyykkö, Mol. The cores are frozen, so their polarisation is left out. The atoms described are any H, any hydroxyl's O, the nearest metal to any H on metal and, where electrons are trapped, the nearby metal or pair of metals whose spheres gain most s electrons in r²SCAN. Beside an H, those must also match the metals that hold the electrons in our DFT code. If that leaves no O or no metal, the most changed one is added, which is that within 4 Å whose 1s level the defect moves most, up or down. In, Ga and Zn count as bonded to O within 2.65, 2.35 and 2.5 Å, and to H within 2.45, 2.2 and 2.25, and H to O within 1.3. Against PySCF's r²SCAN with all electrons in 11 small molecules, the gradients at In, Ga and Zn were on average 10 to 12% too small with the usual potentials, and 2 to 4% with semicore ones, which free the next s and p shells. With either they were about 4% too small at O, and 3% too large at H. In four cells of amorphous InGaZnO₄, semicore potentials raised In's by 10%, Ga's by 9% and Zn's by 4%. No value here is corrected for that. In five defects' cells with the usual potentials, a cutoff of 600 eV or four k-points moved an element's in r²SCAN by under 1% on average. No larger cell was tried, and no second code has repeated a film. Against seven measured couplings of Zn, Ga and O in crystalline oxides and hydroxides, r²SCAN's median miss was 20%, which misses our bar of 15%, LAK's 20% and HSE06's 18%. r²SCAN's were 20 to 26% too small at three Ga, 43% at the one Zn, and up to 17% too large at three O. With semicore potentials, which we tried afterwards, its median miss was 18%. We found none at In or H, or in a film."], "members": [{"r²SCAN": 5.36, "LAK": 5.08, "HSE06": 5.47}, {"member": "cell 1, site 117, O 86 (Zn3)", "r²SCAN": 4.13, "LAK": 3.82, "HSE06": 4.3}, {"member": "cell 1, site 123, O 93 (Ga2Zn)", "note": "Its form lies over another that a wider search found at its site.", "r²SCAN": 5.07, "LAK": 4.8, "HSE06": 5.23}, {"member": "cell 1, site 154, O 101 (GaZn3)", "note": "Its form lies over another that a wider search found at its site.", "r²SCAN": 2.4, "LAK": 2.34}, {"member": "cell 1, site 154, from a later search, O 101 (GaZn3)", "note": "Its form leaves a lasting rearrangement of the film.", "LAK": 2.36, "HSE06": 2.42}, {"member": "cell 2, site 108, O 97 (Ga3Zn)", "note": "Its form leaves a lasting rearrangement of the film.", "LAK": 2.26, "HSE06": 2.53}, {"member": "cell 2, site 131, O 145 (GaZn3)", "note": "Its form leaves a lasting rearrangement of the film.", "r²SCAN": 4.23, "LAK": 3.98, "HSE06": 4.39}, {"member": "cell 2, site 134, O 82 (GaZn3)", "note": "Its form leaves a lasting rearrangement of the film.", "r²SCAN": 2.69, "LAK": 2.62, "HSE06": 2.76}, {"member": "cell 2, site 95, O 73 (Ga2Zn2)", "note": "Its form leaves a lasting rearrangement of the film.", "r²SCAN": 2.57, "LAK": 2.44, "HSE06": 2.7}, {"member": "cell 3, site 113, O 145 (GaZn3)", "note": "Its form leaves a lasting rearrangement of the film.", "r²SCAN": 2.98, "LAK": 2.84, "HSE06": 3.03}, {"member": "cell 3, site 124, O 76 (GaZn3)", "r²SCAN": 3.32, "LAK": 3.19, "HSE06": 3.4}, {"r²SCAN": 2.16, "LAK": 2.15, "HSE06": 2.14}, {"member": "cell 3, site 96, O 97 (GaZn3)", "note": "Its form leaves a lasting rearrangement of the film.", "r²SCAN": 4.29, "LAK": 4.09, "HSE06": 4.44}, {"member": "cell 4, site 104, O 93 (Zn3)", "r²SCAN": 3.29, "LAK": 3.06, "HSE06": 3.37}, {"member": "cell 4, site 120, O 79 (Zn4)", "r²SCAN": 1.44, "LAK": 1.48, "HSE06": 1.41}, {"member": "cell 4, site 152, O 129 (GaZn2)", "note": "Its form leaves a lasting rearrangement of the film.", "r²SCAN": 5.19, "LAK": 4.85, "HSE06": 5.34}, {"member": "cell 4, site 75, O 89 (Ga3)", "note": "Its form leaves a lasting rearrangement of the film.", "r²SCAN": 6.37, "LAK": 5.98, "HSE06": 6.56}, {"member": "cell 5, site 113, O 82 (GaZn3)", "r²SCAN": 2.66, "LAK": 2.51, "HSE06": 2.76}, {"note": "Its form leaves a lasting rearrangement of the film. Its form lies over another that a wider search found at its site."}, {"member": "cell 5, site 126, O 108 (GaZn3)", "note": "Its form leaves a lasting rearrangement of the film. Its form lies over another that a wider search found at its site.", "r²SCAN": 4.26, "LAK": 3.99, "HSE06": 4.41}, {"member": "cell 5, site 138, O 75 (GaZn2)", "note": "Its form leaves a lasting rearrangement of the film.", "r²SCAN": 4.7, "LAK": 4.3, "HSE06": 4.92}, {"member": "cell 6, site 126, O 153 (Ga2Zn2)", "r²SCAN": 3.67, "LAK": 3.59, "HSE06": 3.8}, {"member": "cell 6, site 147, O 152 (Ga2Zn)", "note": "Its form leaves a lasting rearrangement of the film.", "r²SCAN": 5.92, "LAK": 5.66, "HSE06": 6.06}, {"r²SCAN": 4.91, "LAK": 4.47, "HSE06": 5.11}, {"member": "cell 6, site 99, O 86 (Ga2Zn2)", "note": "Its form leaves a lasting rearrangement of the film.", "r²SCAN": 3.19, "LAK": 3.02, "HSE06": 3.37}, {"member": "cell 7, site 107, O 108 (Ga2Zn)", "note": "Its form lies over another that a wider search found at its site.", "r²SCAN": 5.39, "LAK": 4.95, "HSE06": 5.6}, {"member": "cell 7, site 107, from a later search, O 150 (Ga2Zn)", "note": "Its form leaves a lasting rearrangement of the film.", "r²SCAN": 5.84, "LAK": 5.43, "HSE06": 6.02}, {"member": "cell 7, site 122, O 118 (GaZn2)", "note": "Its form leaves a lasting rearrangement of the film. Its form lies over another that a wider search found at its site.", "r²SCAN": 3.73, "LAK": 3.5, "HSE06": 3.86}, {"member": "cell 7, site 122, from a later search, O 130 (Zn4)", "note": "Its form leaves a lasting rearrangement of the film.", "r²SCAN": 3.44, "LAK": 3.23, "HSE06": 3.55}, {"note": "Its form leaves a lasting rearrangement of the film.", "r²SCAN": 2.81, "LAK": 2.66, "HSE06": 2.93}, {"member": "cell 7, site 140, O 105 (GaZn2)", "r²SCAN": 6.02, "LAK": 5.56, "HSE06": 6.24}]}, {"quantity": "the size of ⁶⁷Zn's C_Q at a metal with a share of the trapped electrons at charge 0, in MHz", "methods_and_checks": ["Plane-wave PAW DFT in VASP 6.6.1, with the potentials In_d, Ga_d_GW, Zn, O and H, at 450 eV, in a periodic amorphous cell of about 72 metal atoms, made self-consistent at the one k-point (¼, ¼, ¼). Each run begins with a rough one in PBEsol, which in a charged cell gives a BRMIX warning, as it starts from neutral atoms. Every run is a single point at a structure that r²SCAN relaxed in our DFT code, in a cell that a learned potential had quenched. A defect's structure is a minimum from a search about one site. It needn't be the lowest there, nor its charge the stable one. The cell has one defect for about 100 O, and a uniform background cancels any charge. Its O are matched to the perfect film's by the least movement, which also names any vacant site, and a distance from the defect is from the nearest of that site and its H. r²SCAN and LAK are meta-GGAs, and HSE06 is a screened hybrid. A quadrupole coupling, as NMR sees it, is C_Q = eQV_zz/h, where V_zz is the largest principal value in size of the electric field gradient at the nucleus, with the atoms at rest and no spin. η is that tensor's asymmetry, from 0 to 1, and near 1 the sign of C_Q means little. Q is 2.85783 for ²H, −25.58 for ¹⁷O, 772 for ¹¹⁵In, 107 for ⁷¹Ga and 122 for ⁶⁷Zn, in mb (Pyykkö, Mol. The cores are frozen, so their polarisation is left out. The atoms described are any H, any hydroxyl's O, the nearest metal to any H on metal and, where electrons are trapped, the nearby metal or pair of metals whose spheres gain most s electrons in r²SCAN. Beside an H, those must also match the metals that hold the electrons in our DFT code. If that leaves no O or no metal, the most changed one is added, which is that within 4 Å whose 1s level the defect moves most, up or down. In, Ga and Zn count as bonded to O within 2.65, 2.35 and 2.5 Å, and to H within 2.45, 2.2 and 2.25, and H to O within 1.3. Against PySCF's r²SCAN with all electrons in 11 small molecules, the gradients at In, Ga and Zn were on average 10 to 12% too small with the usual potentials, and 2 to 4% with semicore ones, which free the next s and p shells. With either they were about 4% too small at O, and 3% too large at H. In four cells of amorphous InGaZnO₄, semicore potentials raised In's by 10%, Ga's by 9% and Zn's by 4%. No value here is corrected for that. In five defects' cells with the usual potentials, a cutoff of 600 eV or four k-points moved an element's in r²SCAN by under 1% on average. No larger cell was tried, and no second code has repeated a film. Against seven measured couplings of Zn, Ga and O in crystalline oxides and hydroxides, r²SCAN's median miss was 20%, which misses our bar of 15%, LAK's 20% and HSE06's 18%. r²SCAN's were 20 to 26% too small at three Ga, 43% at the one Zn, and up to 17% too large at three O. With semicore potentials, which we tried afterwards, its median miss was 18%. We found none at In or H, or in a film."], "members": [{"member": "cell 1, site 108, Zn 24 (3 O)", "r²SCAN": 8.5, "HSE06": 9.8}, {"member": "cell 1, site 117, Zn 55 (2 O)", "note": "Its form leaves a lasting rearrangement of the film.", "r²SCAN": 48.0, "LAK": 48.7, "HSE06": 48.8}, {"member": "cell 2, site 134, Zn 63 (3 O)", "r²SCAN": 21.7, "LAK": 22.7, "HSE06": 22.7}, {"member": "cell 2, site 134, Zn 64 (3 O)", "r²SCAN": 8.5, "LAK": 9.0, "HSE06": 9.1}, {"member": "cell 2, site 95, Zn 69 (2 O)", "r²SCAN": 37.7, "LAK": 38.6, "HSE06": 38.3}, {"member": "cell 3, site 113, Zn 36 (3 O)", "note": "Its form leaves a lasting rearrangement of the film.", "r²SCAN": 18.3, "LAK": 19.0, "HSE06": 19.7}, {"member": "cell 3, site 113, Zn 54 (3 O)", "note": "Its form leaves a lasting rearrangement of the film.", "r²SCAN": 30.1, "LAK": 30.8}, {"member": "cell 3, site 124, Zn 34 (3 O)", "note": "Its form leaves a lasting rearrangement of the film.", "r²SCAN": 20.8, "LAK": 21.6, "HSE06": 21.9}, {"member": "cell 3, site 96, Zn 35 (3 O)", "note": "Its form leaves a lasting rearrangement of the film.", "r²SCAN": 22.1, "HSE06": 23.1}, {"member": "cell 3, site 96, Zn 37 (3 O)", "note": "Its form leaves a lasting rearrangement of the film.", "r²SCAN": 38.1, "LAK": 38.8, "HSE06": 39.7}, {"member": "cell 4, site 104, Zn 62 (3 O)", "r²SCAN": 24.3, "LAK": 25.0, "HSE06": 25.4}, {"member": "cell 4, site 120, Zn 29 (4 O)", "r²SCAN": 26.4, "LAK": 27.1, "HSE06": 26.8}, {"member": "cell 4, site 120, Zn 39 (3 O)", "r²SCAN": 15.8, "LAK": 16.5, "HSE06": 16.9}, {"member": "cell 4, site 152, Zn 33 (3 O)", "r²SCAN": 21.8, "LAK": 22.5, "HSE06": 23.0}, {"member": "cell 5, site 113, Zn 44 (3 O)", "r²SCAN": 20.4, "LAK": 21.0, "HSE06": 21.3}, {"r²SCAN": 28.0, "LAK": 29.1, "HSE06": 29.5}, {"member": "cell 5, site 126, Zn 60 (2 O)", "r²SCAN": 41.8, "LAK": 42.5, "HSE06": 43.1}, {"member": "cell 6, site 126, Zn 62 (3 O)", "r²SCAN": 17.6, "LAK": 17.6, "HSE06": 17.5}, {"member": "cell 6, site 147, Zn 35 (3 O)", "LAK": 10.2, "HSE06": 10.3}, {"member": "cell 6, site 73, Zn 46 (3 O)", "r²SCAN": 22.2, "LAK": 23.1, "HSE06": 24.0}, {"member": "cell 7, site 107, Zn 57 (2 O)", "r²SCAN": 48.5, "LAK": 49.3, "HSE06": 49.8}, {"member": "cell 7, site 140, Zn 25 (3 O)", "r²SCAN": 16.6, "LAK": 17.6, "HSE06": 18.2}]}, {"quantity": "the size of ⁶⁷Zn's C_Q at the most changed metal within 4 Å at charge +2, in MHz", "methods_and_checks": ["Plane-wave PAW DFT in VASP 6.6.1, with the potentials In_d, Ga_d_GW, Zn, O and H, at 450 eV, in a periodic amorphous cell of about 72 metal atoms, made self-consistent at the one k-point (¼, ¼, ¼). Each run begins with a rough one in PBEsol, which in a charged cell gives a BRMIX warning, as it starts from neutral atoms. Every run is a single point at a structure that r²SCAN relaxed in our DFT code, in a cell that a learned potential had quenched. A defect's structure is a minimum from a search about one site. It needn't be the lowest there, nor its charge the stable one. The cell has one defect for about 100 O, and a uniform background cancels any charge. Its O are matched to the perfect film's by the least movement, which also names any vacant site, and a distance from the defect is from the nearest of that site and its H. r²SCAN and LAK are meta-GGAs, and HSE06 is a screened hybrid. A quadrupole coupling, as NMR sees it, is C_Q = eQV_zz/h, where V_zz is the largest principal value in size of the electric field gradient at the nucleus, with the atoms at rest and no spin. η is that tensor's asymmetry, from 0 to 1, and near 1 the sign of C_Q means little. Q is 2.85783 for ²H, −25.58 for ¹⁷O, 772 for ¹¹⁵In, 107 for ⁷¹Ga and 122 for ⁶⁷Zn, in mb (Pyykkö, Mol. The cores are frozen, so their polarisation is left out. The atoms described are any H, any hydroxyl's O, the nearest metal to any H on metal and, where electrons are trapped, the nearby metal or pair of metals whose spheres gain most s electrons in r²SCAN. Beside an H, those must also match the metals that hold the electrons in our DFT code. If that leaves no O or no metal, the most changed one is added, which is that within 4 Å whose 1s level the defect moves most, up or down. In, Ga and Zn count as bonded to O within 2.65, 2.35 and 2.5 Å, and to H within 2.45, 2.2 and 2.25, and H to O within 1.3. Against PySCF's r²SCAN with all electrons in 11 small molecules, the gradients at In, Ga and Zn were on average 10 to 12% too small with the usual potentials, and 2 to 4% with semicore ones, which free the next s and p shells. With either they were about 4% too small at O, and 3% too large at H. In four cells of amorphous InGaZnO₄, semicore potentials raised In's by 10%, Ga's by 9% and Zn's by 4%. No value here is corrected for that. In five defects' cells with the usual potentials, a cutoff of 600 eV or four k-points moved an element's in r²SCAN by under 1% on average. No larger cell was tried, and no second code has repeated a film. Against seven measured couplings of Zn, Ga and O in crystalline oxides and hydroxides, r²SCAN's median miss was 20%, which misses our bar of 15%, LAK's 20% and HSE06's 18%. r²SCAN's were 20 to 26% too small at three Ga, 43% at the one Zn, and up to 17% too large at three O. With semicore potentials, which we tried afterwards, its median miss was 18%. We found none at In or H, or in a film."], "members": [{"member": "cell 1, site 108, Zn 57 (4 O)", "r²SCAN": 28.0, "LAK": 28.5, "HSE06": 28.6}, {"member": "cell 1, site 117, Zn 59 (3 O)", "r²SCAN": 52.3, "LAK": 53.2, "HSE06": 53.6}, {"member": "cell 1, site 123, Zn 33 (3 O)", "note": "Its form lies over another that a wider search found at its site.", "r²SCAN": 50.8, "LAK": 50.5, "HSE06": 54.5}, {"member": "cell 1, site 154, Zn 34 (4 O)", "note": "Its form lies over another that a wider search found at its site.", "r²SCAN": 18.5, "LAK": 18.9, "HSE06": 18.8}, {"member": "cell 1, site 154, from a later search, Zn 25 (3 O)", "note": "Its form leaves a lasting rearrangement of the film.", "r²SCAN": 44.8, "LAK": 45.7, "HSE06": 45.4}, {"member": "cell 2, site 108, Zn 33 (4 O)", "note": "Its form leaves a lasting rearrangement of the film.", "r²SCAN": 22.9, "LAK": 23.2, "HSE06": 23.2}, {"member": "cell 2, site 134, Zn 46 (3 O)", "note": "Its form leaves a lasting rearrangement of the film.", "r²SCAN": 47.5, "LAK": 48.3, "HSE06": 48.2}, {"member": "cell 2, site 95, Zn 43 (4 O)", "note": "Its form leaves a lasting rearrangement of the film.", "r²SCAN": 54.2, "LAK": 55.2, "HSE06": 54.3}, {"member": "cell 3, site 113, Zn 30 (4 O)", "note": "Its form leaves a lasting rearrangement of the film.", "r²SCAN": 21.4, "LAK": 21.5, "HSE06": 22.4}, {"member": "cell 3, site 124, Zn 34 (3 O)", "r²SCAN": 58.2, "LAK": 59.0, "HSE06": 58.7}, {"r²SCAN": 8.2, "LAK": 8.3, "HSE06": 8.3}, {"member": "cell 3, site 96, Zn 37 (3 O)", "note": "Its form leaves a lasting rearrangement of the film.", "r²SCAN": 49.6, "LAK": 49.9, "HSE06": 50.9}, {"member": "cell 4, site 104, Zn 41 (3 O)", "r²SCAN": 55.4, "LAK": 56.1, "HSE06": 56.3}, {"member": "cell 4, site 120, Zn 39 (3 O)", "r²SCAN": 55.2, "LAK": 55.5, "HSE06": 56.5}, {"member": "cell 4, site 152, Zn 52 (4 O)", "note": "Its form leaves a lasting rearrangement of the film.", "r²SCAN": 24.4, "LAK": 24.9, "HSE06": 25.0}, {"member": "cell 4, site 75, Zn 41 (3 O)", "note": "Its form leaves a lasting rearrangement of the film.", "r²SCAN": 50.7, "LAK": 51.3, "HSE06": 51.6}, {"member": "cell 5, site 113, Zn 31 (4 O)", "r²SCAN": 38.8, "LAK": 39.4, "HSE06": 40.2}, {"note": "Its form leaves a lasting rearrangement of the film. Its form lies over another that a wider search found at its site."}, {"member": "cell 5, site 138, Zn 68 (4 O)", "note": "Its form leaves a lasting rearrangement of the film.", "r²SCAN": 18.0, "LAK": 18.3, "HSE06": 18.3}, {"member": "cell 6, site 126, Zn 59 (3 O)", "r²SCAN": 46.1, "LAK": 46.8, "HSE06": 47.1}, {"member": "cell 6, site 147, Zn 35 (3 O)", "note": "Its form leaves a lasting rearrangement of the film.", "r²SCAN": 58.4, "LAK": 59.1, "HSE06": 59.1}, {"member": "cell 6, site 99, Zn 43 (3 O)", "note": "Its form leaves a lasting rearrangement of the film.", "r²SCAN": 52.2, "HSE06": 52.8}, {"member": "cell 7, site 107, from a later search, Zn 32 (4 O)", "note": "Its form leaves a lasting rearrangement of the film.", "r²SCAN": 25.6, "LAK": 25.7, "HSE06": 27.0}, {"member": "cell 7, site 122, from a later search, Zn 68 (4 O)", "note": "Its form leaves a lasting rearrangement of the film.", "r²SCAN": 33.2, "LAK": 33.4, "HSE06": 34.6}, {"note": "Its form leaves a lasting rearrangement of the film.", "r²SCAN": 51.3, "LAK": 52.1, "HSE06": 52.4}]}, {"quantity": "the size of ⁷¹Ga's C_Q at the most changed metal within 4 Å at charge +2, in MHz", "methods_and_checks": ["Plane-wave PAW DFT in VASP 6.6.1, with the potentials In_d, Ga_d_GW, Zn, O and H, at 450 eV, in a periodic amorphous cell of about 72 metal atoms, made self-consistent at the one k-point (¼, ¼, ¼). Each run begins with a rough one in PBEsol, which in a charged cell gives a BRMIX warning, as it starts from neutral atoms. Every run is a single point at a structure that r²SCAN relaxed in our DFT code, in a cell that a learned potential had quenched. A defect's structure is a minimum from a search about one site. It needn't be the lowest there, nor its charge the stable one. The cell has one defect for about 100 O, and a uniform background cancels any charge. Its O are matched to the perfect film's by the least movement, which also names any vacant site, and a distance from the defect is from the nearest of that site and its H. r²SCAN and LAK are meta-GGAs, and HSE06 is a screened hybrid. A quadrupole coupling, as NMR sees it, is C_Q = eQV_zz/h, where V_zz is the largest principal value in size of the electric field gradient at the nucleus, with the atoms at rest and no spin. η is that tensor's asymmetry, from 0 to 1, and near 1 the sign of C_Q means little. Q is 2.85783 for ²H, −25.58 for ¹⁷O, 772 for ¹¹⁵In, 107 for ⁷¹Ga and 122 for ⁶⁷Zn, in mb (Pyykkö, Mol. The cores are frozen, so their polarisation is left out. The atoms described are any H, any hydroxyl's O, the nearest metal to any H on metal and, where electrons are trapped, the nearby metal or pair of metals whose spheres gain most s electrons in r²SCAN. Beside an H, those must also match the metals that hold the electrons in our DFT code. If that leaves no O or no metal, the most changed one is added, which is that within 4 Å whose 1s level the defect moves most, up or down. In, Ga and Zn count as bonded to O within 2.65, 2.35 and 2.5 Å, and to H within 2.45, 2.2 and 2.25, and H to O within 1.3. Against PySCF's r²SCAN with all electrons in 11 small molecules, the gradients at In, Ga and Zn were on average 10 to 12% too small with the usual potentials, and 2 to 4% with semicore ones, which free the next s and p shells. With either they were about 4% too small at O, and 3% too large at H. In four cells of amorphous InGaZnO₄, semicore potentials raised In's by 10%, Ga's by 9% and Zn's by 4%. No value here is corrected for that. In five defects' cells with the usual potentials, a cutoff of 600 eV or four k-points moved an element's in r²SCAN by under 1% on average. No larger cell was tried, and no second code has repeated a film. Against seven measured couplings of Zn, Ga and O in crystalline oxides and hydroxides, r²SCAN's median miss was 20%, which misses our bar of 15%, LAK's 20% and HSE06's 18%. r²SCAN's were 20 to 26% too small at three Ga, 43% at the one Zn, and up to 17% too large at three O. With semicore potentials, which we tried afterwards, its median miss was 18%. We found none at In or H, or in a film."], "members": [{"member": "cell 2, site 131, Ga 23 (4 O)", "note": "Its form leaves a lasting rearrangement of the film.", "r²SCAN": 14.8, "LAK": 14.8, "HSE06": 15.5}, {"member": "cell 5, site 126, Ga 8 (4 O)", "note": "Its form leaves a lasting rearrangement of the film. Its form lies over another that a wider search found at its site.", "r²SCAN": 13.4, "LAK": 13.4, "HSE06": 14.0}, {"member": "cell 6, site 73, Ga 17 (3 O)", "r²SCAN": 66.9, "LAK": 66.9, "HSE06": 69.5}, {"member": "cell 7, site 107, Ga 11 (4 O)", "note": "Its form lies over another that a wider search found at its site.", "r²SCAN": 25.0, "LAK": 25.1, "HSE06": 25.9}, {"member": "cell 7, site 122, Ga 19 (3 O)", "note": "Its form leaves a lasting rearrangement of the film. Its form lies over another that a wider search found at its site.", "r²SCAN": 64.6, "LAK": 64.6, "HSE06": 67.1}, {"member": "cell 7, site 140, Ga 9 (3 O)", "r²SCAN": 63.7, "LAK": 63.6, "HSE06": 66.5}], "agreement": {"margin": 0.2, "all methods": {"on_each_member's_sign": {"agree": 6, "disagree": 0}, "on_each_pair's_order": {"agree": 15, "disagree": 0}}, "LAK against r²SCAN": {"on_each_member's_sign": {"agree": 6, "disagree": 0}, "on_each_pair's_order": {"agree": 15, "disagree": 0}, "mean_difference": 0.0, "mean_absolute_difference_as_percent_of_the_mean_size": 0.1, "mean_absolute_difference_in_changes_between_members_as_percent_of_their_mean_size": 0.2}, "HSE06 against r²SCAN": {"on_each_member's_sign": {"agree": 6, "disagree": 0}, "on_each_pair's_order": {"agree": 15, "disagree": 0}, "mean_difference": 1.68, "mean_absolute_difference_as_percent_of_the_mean_size": 4.1, "mean_absolute_difference_in_changes_between_members_as_percent_of_their_mean_size": 4.0}}}]}